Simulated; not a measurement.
{"formula": "Cs2RbInP2", "space_group": "Ibam", "property": "band gap", "method": {"name": "HSE06, without phonons or spin–orbit coupling, but for the values that name the coupling", "program": "dft", "known_error": "In our tests on 150 semiconductors to which it gave 1 to 4 eV, HSE06 missed the measured gap by 0.3 eV on average, and was up to about 1 eV too narrow in ionic ones."}, "notes": ["HSE06's band edges were sought on its k-mesh, at points where the ground state's bands lie at or near their edges, and where its own levels pointed to a narrower gap. So a place that symmetry doesn't fix is usually taken from those bands, and is only rough.", "Coordinates of k are in the reciprocal axes of the conventional cell."], "structure": {"cell": {"a": 7.793, "b": 15.658, "c": 6.931}, "sites": [["Cs", "8j", 0.2345, 0.3218, 0], ["Rb", "4a", 0, 0, 0.25], ["In", "4b", 0.5, 0, 0.25], ["P", "8j", 0.1808, 0.5909, 0]], "relaxed_in": "r²SCAN+rVV10", "starting_structure": "a calculated one from the Alexandria database"}, "values": {"band_gap_eV": 1.56, "gap_type": "indirect, but nearly direct", "valence_top_at": "near k = (0, 0.37, 0)", "conduction_bottom_at": "Γ", "least_direct_gap_eV": 1.58, "least_direct_gap_at": "Γ", "band_gap_with_spin_orbit_eV": 1.56}, "ground_state": {"method": "r²SCAN+rVV10", "program": "dft", "energy_above_hull_meV_per_atom": 0, "band_gap_eV": 1.16, "magnetic_order": "none"}, "notes_on_the_results": {"notes": ["At their nearest, the two edges' k-points lie 0.15 Å⁻¹ apart.", "Spin–orbit coupling doesn't change the gap in r²SCAN on this structure, and so is taken not to change HSE06's."]}, "run_times": {"this_property": ["HSE06 single point with band energies (12 atoms, 32 k-points, bands at 5 k-points): 14 s on 16 vCPUs (AMD EPYC).", "r²SCAN single point, 2 runs (12 atoms): 11 s (24 k-points) and 16 s (96 k-points) on 4 vCPUs (Intel Xeon).", "r²SCAN single point with band energies, 2 runs (12 atoms, 24 k-points): 16 s (bands at 20 k-points) and 22 s (bands at 30 k-points) on 4 vCPUs (Intel Xeon).", "r²SCAN+SOC single point with band energies (12 atoms, 24 k-points, with a search for the band edges over many further k-points): 11 s on 16 vCPUs (AMD EPYC).", "Together these used 11 vCPU-minutes.", "Of these, the runs added for a study of the band edges with spin–orbit coupling (methods run: r²SCAN, r²SCAN+SOC) used 7.3 vCPU-minutes.", "A calculation may also rest on runs that weren't added for it."]}}